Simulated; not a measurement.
{"film": "amorphous Ga–Zn oxide (Ga:Zn = 5:1)", "defect": "an oxygen vacancy", "method": "Plane-wave PAW DFT in VASP 6.6.1, with the potentials In_d, Ga_d_GW, Zn, O and H, at 450 eV, in a periodic amorphous cell of about 72 metal atoms, made self-consistent at the one k-point (¼, ¼, ¼). Each run begins with a rough one in PBEsol, which in a charged cell gives a BRMIX warning, as it starts from neutral atoms. Every run is a single point at a structure that r²SCAN relaxed in our DFT code, in a cell that a learned potential had quenched. A defect's structure is a minimum from a search about one site. It needn't be the lowest there, nor its charge the stable one. The cell has one defect for about 100 O, and a uniform background cancels any charge. Its O are matched to the perfect film's by the least movement, which also names any vacant site, and a distance from the defect is from the nearest of that site and its H. r²SCAN and LAK are meta-GGAs, and HSE06 is a screened hybrid. A quadrupole coupling, as NMR sees it, is C_Q = eQV_zz/h, where V_zz is the largest principal value in size of the electric field gradient at the nucleus, with the atoms at rest and no spin. η is that tensor's asymmetry, from 0 to 1, and near 1 the sign of C_Q means little. Q is 2.85783 for ²H, −25.58 for ¹⁷O, 772 for ¹¹⁵In, 107 for ⁷¹Ga and 122 for ⁶⁷Zn, in mb (Pyykkö, Mol. Phys. 116, 1328, 2018), the last good to 8%. The cores are frozen, so their polarisation is left out. The atoms described are any H, any hydroxyl's O, the nearest metal to any H on metal and, where electrons are trapped, the nearby metal or pair of metals whose spheres gain most s electrons in r²SCAN. Beside an H, those must also match the metals that hold the electrons in our DFT code. If that leaves no O or no metal, the most changed one is added, which is that within 4 Å whose 1s level the defect moves most, up or down. In, Ga and Zn count as bonded to O within 2.65, 2.35 and 2.5 Å, and to H within 2.45, 2.2 and 2.25, and H to O within 1.3.", "film's_making": "The film is modelled by 8 cubic, periodic and stoichiometric cells of 174 atoms, with no surface and no hydrogen of their own. A learned potential cooled each from a melt, at 10 K/ps from 1,900 to 700 K, at no pressure. r²SCAN relaxed the cells to zero pressure, though a cube keeps a shear stress of about 1 GPa, and aged them: it put a vacancy (neutral, and +2) or a proton at each O, or a hydride beside each metal atom, relaxed, undid that and relaxed again, and kept any form that was over 0.04 eV lower with no O–O or metal–metal bond. A wider search can still find lower ones. A sputtered or ALD film isn't made so, and its structure may differ.", "known_errors": "Against PySCF's r²SCAN with all electrons in 11 small molecules, the gradients at In, Ga and Zn were on average 10 to 12% too small with the usual potentials, and 2 to 4% with semicore ones, which free the next s and p shells. With either they were about 4% too small at O, and 3% too large at H. In four cells of amorphous InGaZnO₄, semicore potentials raised In's by 10%, Ga's by 9% and Zn's by 4%. No value here is corrected for that. In five defects' cells with the usual potentials, a cutoff of 600 eV or four k-points moved an element's in r²SCAN by under 1% on average. No larger cell was tried, and no second code has repeated a film.", "lab_check": "Against seven measured couplings of Zn, Ga and O in crystalline oxides and hydroxides, r²SCAN's median miss was 20%, which misses our bar of 15%, LAK's 20% and HSE06's 18%. r²SCAN's were 20 to 26% too small at three Ga, 43% at the one Zn, and up to 17% too large at three O. With semicore potentials, which we tried afterwards, its median miss was 18%. We found none at In or H, or in a film.", "series": "Quadrupole couplings: oxygen vacancies in amorphous Ga–Zn oxide (Ga:Zn = 5:1)", "cell": {"name": "cell 3, site 162", "atoms_with_no_defect": "Ga60 Zn12 O102", "side_Å": 12.83, "film's_density_g/cm³": 5.2}, "charge": "+2", "metals_about_the_vacant_site_in_the_perfect_film": "Ga3", "atoms_within_4_Å_of_the_defect_or_described_below,_by_their_numbers_in_this_cell,_xyz_in_Å": "the vacant site: 0.00 0.00 0.00; Ga 57: 0.96 1.39 -1.38; O 161: 1.87 1.25 0.17; O 122: 0.83 -0.44 2.33; Ga 52: -0.84 0.44 2.33; Ga 23: 2.31 -0.36 1.05; O 120: -1.09 -2.21 -1.01; O 126: -0.16 2.70 -0.64; O 91: 0.55 0.33 -2.77; O 158: 1.75 -2.29 0.77; Ga 44: 0.46 -3.03 -0.42; Zn 69: -0.20 -1.46 -2.77; O 113: 0.08 2.05 2.61; Ga 2: 0.26 3.14 1.09; O 89: -1.81 -1.10 2.58; O 73: -2.25 1.70 2.07; O 96: 3.45 -0.84 -0.44; O 132: 1.38 -2.70 -1.97; O 128: -2.58 0.98 -2.79", "nuclei": [{"nucleus": "¹⁷O of atom 161", "is": "the most changed O within 4 Å", "neighbours_(and_how_many_O_each_metal_has)": "Ga at 1.81 Å (4 O), Ga at 1.89 Å (5 O), Ga at 2.03 Å (5 O)", "from_the_defect_Å": 2.26, "in_the_perfect_film": "Ga at 1.87 Å (5 O), Ga at 1.93 Å (5 O), Ga at 1.95 Å (5 O)", "moved_from_there_Å": 0.41, "in_the_perfect_film_in_r²SCAN": {"C_Q_MHz": 4.65, "η": 0.97}, "C_Q_MHz": {"r²SCAN": 4.78, "LAK": 4.57, "HSE06": 4.9}, "η": {"r²SCAN": 0.61, "LAK": 0.63, "HSE06": 0.6}}, {"nucleus": "⁷¹Ga of atom 52", "is": "the most changed metal within 4 Å", "neighbours": "O at 1.83, 1.88, 1.89 and 1.91 Å; nearest metal Ga at 3.00 Å", "from_the_defect_Å": 2.52, "in_the_perfect_film": "O at 1.87, 1.92, 1.93, 2.01 and 2.09 Å; nearest metal Ga at 2.87 Å", "moved_from_there_Å": 0.58, "in_the_perfect_film_in_r²SCAN": {"C_Q_MHz": 15.8, "η": 0.79}, "C_Q_MHz": {"r²SCAN": 58.9, "LAK": 59.1, "HSE06": 60.7}, "η": {"r²SCAN": 0.13, "LAK": 0.13, "HSE06": 0.13}}], "other_atoms_within_4_Å": {"columns": "the atom (and its neighbours), its distance from the defect in Å, C_Q in MHz in the perfect film in r²SCAN, the same here in r²SCAN, LAK and HSE06, and η here in r²SCAN", "rows": ["Ga 57 (4 O, was 5 O) 2.18 18.5 -29.6 -29.6 -31.1 0.70", "O 122 (Ga2Zn) 2.51 -3.24 6.57 6.31 6.67 0.36", "Ga 23 (5 O) 2.56 24.6 20.7 20.8 21.4 0.41", "O 120 (Ga2Zn) 2.66 6.58 5.32 4.93 5.49 0.58", "O 126 (Ga3) 2.78 4.01 4.33 4.08 4.45 0.51", "O 91 (Ga2Zn) 2.85 4.37 5.18 4.83 5.38 0.57", "O 158 (Ga3) 2.98 -5.04 6.13 5.89 6.23 0.57", "Ga 44 (4 O) 3.09 15.4 13.6 13.4 14.1 0.40", "Zn 69 (5 O) 3.14 18.6 9.3 9.6 9.4 0.10", "O 113 (Ga3Zn) 3.32 3.36 2.90 2.74 2.94 0.37", "Ga 2 (4 O) 3.33 14.6 19.2 19.1 19.8 0.56", "O 89 (Ga2Zn) 3.34 6.05 5.46 4.99 5.68 0.59", "O 73 (Ga3) 3.50 5.88 4.91 4.60 5.04 0.67", "O 96 (Ga2Zn) 3.57 4.51 4.97 4.57 5.20 0.60", "O 132 (Ga2Zn, was Ga3Zn) 3.62 3.94 3.25 3.00 3.46 0.64", "O 128 (Ga2Zn) 3.92 4.03 3.91 3.67 4.05 0.91"]}, "run_times": ["r²SCAN ground state, with core levels and field gradients, in VASP, 2 runs (173 to 174 atoms): 516 to 633 s each on 16 vCPUs (Intel Xeon).", "LAK ground state, with core levels and field gradients, in VASP (173 atoms): 665 s on 16 vCPUs (AMD EPYC).", "HSE06 ground state, with core levels and field gradients, in VASP (173 atoms): 3,528 s on 16 vCPUs (AMD EPYC)."]}